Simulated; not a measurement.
{"material": "amorphous Si₄₇B₂₅Zn₁₆La₁₂ oxide", "nominal_atomic_percent": {"B": 9.42, "La": 4.52, "O": 62.34, "Si": 17.7, "Zn": 6.03}, "how_its_cells_were_made": "The learned potential PET-MAD-S 1.6 cooled 6 melts of about 100 atoms (starting temperature 4200 to 4400 K) at 110 to 120 K/ps, with its pressure corrected to DFT's, to 45% of their starting temperature, and then to 300 K in a few ps. VASP, in r²SCAN+rVV10 without spin, then relaxed each glass's atoms and volume at 0 K. Springs kept the hot anions from pairing. So fast a quench leaves more disorder than a real glass has, and the composition may really crystallise or unmix.", "cell": "Number 5 of 6. One cell's values scatter about the glass's.", "atoms_in_the_cell": {"B": 9, "La": 5, "O": 63, "Si": 18, "Zn": 6}, "structure": {"method": "A learned potential's quench, last relaxed in r²SCAN+rVV10 by our DFT code.", "cubic_cell_side_angstrom": 11.256, "positions_angstrom": {"B": [[10.47, 5.21, 6.55], [10.58, 3.01, 5.33], [10.11, 6.64, 2.37], [5.38, 9.31, 1.19], [5.84, 9.44, 9.8], [9.08, 2.3, 9.52], [8.98, 4.55, 10.47], [9.1, 0.03, 4.0], [8.39, 8.58, 6.63]], "La": [[6.03, 3.7, 9.37], [0.68, 5.37, 9.32], [2.72, 9.28, 8.38], [5.24, 7.56, 6.53], [10.87, 11.05, 6.34]], "O": [[3.57, 4.47, 9.83], [0.75, 0.47, 10.76], [9.53, 10.39, 9.66], [8.7, 11.06, 5.3], [1.06, 1.07, 8.12], [8.12, 1.32, 9.56], [3.34, 0.95, 6.55], [5.89, 1.08, 5.72], [8.53, 3.58, 9.49], [2.46, 9.69, 10.7], [3.6, 11.2, 4.04], [6.87, 5.9, 2.18], [6.16, 1.17, 1.4], [4.31, 9.76, 6.3], [0.05, 9.41, 0.5], [5.65, 4.52, 3.98], [1.85, 10.21, 5.79], [7.13, 9.07, 6.62], [2.89, 6.77, 8.66], [5.95, 3.71, 0.84], [10.2, 5.29, 2.58], [7.84, 5.07, 11.1], [6.24, 9.92, 2.1], [1.25, 7.09, 11.16], [9.96, 3.1, 4.1], [9.3, 9.02, 7.56], [11.22, 8.6, 5.41], [10.23, 3.86, 6.36], [2.1, 8.44, 3.74], [0.21, 2.0, 5.6], [2.53, 3.96, 0.98], [4.01, 5.68, 5.71], [0.38, 9.6, 8.3], [5.79, 9.24, 11.15], [10.1, 7.15, 1.12], [10.46, 0.01, 3.81], [2.27, 7.74, 6.39], [1.64, 4.29, 7.44], [1.76, 10.92, 1.77], [4.06, 2.45, 2.41], [8.08, 11.02, 0.45], [4.07, 3.07, 5.5], [10.34, 7.85, 9.87], [6.86, 10.31, 9.37], [5.39, 5.79, 8.6], [5.12, 2.47, 7.86], [1.64, 2.8, 10.05], [6.29, 7.02, 4.62], [10.22, 4.78, 10.71], [4.33, 6.68, 10.97], [4.21, 2.26, 11.05], [10.4, 5.81, 7.73], [5.0, 8.89, 8.91], [10.82, 5.93, 5.39], [10.41, 2.13, 9.52], [8.18, 5.11, 4.29], [2.99, 4.48, 3.57], [8.26, 3.65, 2.1], [4.17, 8.86, 1.61], [9.99, 7.51, 3.41], [1.36, 2.48, 2.87], [8.15, 0.26, 3.02], [8.8, 7.65, 5.73]], "Si": [[3.41, 10.87, 5.56], [10.22, 9.14, 8.89], [9.19, 4.28, 3.32], [5.1, 2.34, 1.22], [8.12, 11.01, 10.11], [10.2, 7.37, 5.0], [1.61, 8.62, 5.21], [0.67, 1.54, 9.59], [7.24, 4.62, 1.29], [11.11, 7.86, 0.1], [2.97, 3.34, 10.83], [4.19, 4.46, 4.68], [4.08, 6.09, 9.54], [1.31, 10.43, 0.31], [6.72, 5.74, 3.83], [2.64, 3.31, 2.51], [7.18, 11.2, 1.78], [4.73, 1.91, 6.41]], "Zn": [[3.08, 9.85, 2.84], [6.83, 10.81, 5.94], [3.04, 7.89, 0.34], [0.64, 0.8, 2.9], [2.4, 5.83, 6.72], [1.68, 2.51, 6.86]]}}, "density": {"method": "The volume that VASP's r²SCAN+rVV10 gave after the learned potential's quench.", "known_error": "It was 4% from the measured density (root mean square) in 45 oxide glasses and dense films.", "g_per_cm3": 3.14}, "thermal_conductivity": {"method": "Calculated by the harmonic theory of Allen and Feldman, in r²SCAN+rVV10 without spin, by our plane-wave PAW DFT code. That relaxed the cell's atoms again at its volume, to 0.003 eV/Å, and found its force constants by perturbation theory, at 500 eV and Γ. They were interpolated to 4×4×4 wavevectors, with the long-ranged forces of the Born charges. A mode's diffusivity sums its couplings to the others by the heat flux, and we gave that sum's delta function a Gaussian's standard deviation of 1.4 meV, which is four spacings of the lower half of the modes. The modes have Bose–Einstein statistics, and the structure is frozen at every temperature. Anharmonicity, the long free paths of sound waves, any electrons' heat and a film's interfaces are left out.", "known_error": "It usually reads low, and it failed its check on films. For about 55 bulk oxide glasses at room temperature, it gave a median 0.8 of the measured value, and 0.65 to 1.1 for eight in ten. About a quarter of those were measured as diffusivities, which we multiplied by our own heat capacities. For 19 oxide and nitride films the median was 0.8 too, but that range was 0.5 to 1.6, and it predicted the changes between one laboratory's films no better than assuming none. In–Zn and In–Ga–Zn oxides read 0.45 to 0.75, and no oxide of Hf or Zr could be checked. Other temperatures are nearly unchecked, and the cold values can be much lower still, as Si₃N₄'s was at 100 K.", "cautions": ["Some of these results are doubtful; see the notes after them."], "at_300_k_w_per_m_k": 0.587, "along_x_y_and_z_at_300_k_w_per_m_k": [0.606, 0.54, 0.615], "by_temperature_w_per_m_k": {"100 K": 0.35, "150 K": 0.442, "200 K": 0.506, "250 K": 0.552, "300 K": 0.587, "400 K": 0.638, "500 K": 0.671, "600 K": 0.694}, "notes_on_the_results": {"cautions": ["In this cell, some interpolated modes away from Γ are imaginary, and are left out."]}}, "dielectric_response": {"method": "Perturbation theory in r²SCAN+rVV10 by our DFT code, on a shifted 2×2×2 mesh, with the ions' part from the harmonic modes at Γ. One soft mode can dominate that part in a cell.", "known_error": "These weren't themselves checked against measurements. In 356 oxide cells both constants were a median 2% above those of a method in VASP, whose static constant erred by about 25% against measured oxides. That one was 1.6 to 1.8 times too high for five of nine films with much La or Zr, and only 0.4 to 0.6 of the four highest measured constants, those of Nb₂O₅, SrTa₂O₆, LaLuO₃ and a bismuth borate.", "electronic_dielectric_constant": 2.58, "static_dielectric_constant": 6.78, "mean_born_charges_e": {"B": 2.3, "La": 3.84, "O": -1.75, "Si": 3.23, "Zn": 1.98}}, "run_times": ["r²SCAN+rVV10 relaxation, perturbation theory with a field and Allen–Feldman sums in our DFT code (101 atoms): 484 s on 16 vCPUs (AMD EPYC)."]}